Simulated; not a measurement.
{"formula": "C32H28Ag2F2N2O4", "space_group": "P-1", "property": "refractive index and optical absorption", "method": {"name": "r²SCAN+rVV10 by independent particles, moved to HSE06's gap, without excitons, local fields, phonons or spin–orbit coupling", "program": "dft", "known_error": "In our tests on 54 crystals with direct gaps over 1.2 eV, it missed the refractive index measured below the gap by 3% on average, while Abbe numbers were about a quarter too high, and absorption near the edge was often only half the measured."}, "notes": ["Local fields would lower the index and the absorption most for light polarised perpendicular to its chains.", "The onsets share the error of HSE06's gap. In our tests on 80 compounds of Cu or Ag, HSE06 missed the measured gap by 0.35 eV on average, and was usually too narrow.", "Coordinates of k are in the reciprocal axes of the conventional cell.", "The remaining notes are on the crystal's structure and ground state.", "r²SCAN+rVV10 puts Cu's and Ag's filled d levels too high, so such a compound's gap is typically 0.6 to 1.1 eV too narrow, and can close."], "values": {"refractive_index_at_long_wavelengths": 1.78, "electronic_permittivity": 3.18, "refractive_index_at_589_nm": 1.83, "refractive_index_at_589_nm_by_polarisation": {"at 30° from b": 1.59, "at 38° from a": 1.89, "at 43° from c": 1.98}, "birefringence_at_long_wavelengths": 0.352, "birefringence_at_589_nm": 0.396, "abbe_number": 24, "onset_of_direct_absorption_at_1_per_μm_eV": 4.25, "onset_above_band_gap_eV": 0.62, "onset_of_direct_absorption_at_10_per_μm_eV": 4.62, "direct_absorption_at_589_nm_per_μm": 0, "efficiency_of_an_ideal_solar_cell_0.5_μm_thick_by_direct_absorption_percent": 0.1}, "structure": {"cell": {"a": 5.4, "b": 9.395, "c": 13.33, "alpha": 84.56, "beta": 85.42, "gamma": 81.65}, "sites": [["Ag", "2i", 0.2573, 0.0812, 0.491], ["C", "2i", 0.0823, 0.5563, 0.4785], ["C", "2i", 0.1113, 0.6955, 0.136], ["C", "2i", 0.0855, 0.3102, 0.2936], ["C", "2i", 0.1334, 0.7721, 0.2182], ["C", "2i", 0.1677, 0.6372, 0.5604], ["C", "2i", 0.285, 0.8976, 0.7799], ["C", "2i", 0.3066, 0.9067, 0.8824], ["C", "2i", 0.3068, 0.5927, 0.1045], ["C", "2i", 0.2976, 0.238, 0.2343], ["C", "2i", 0.2882, 0.2315, 0.1307], ["C", "2i", 0.3562, 0.7508, 0.2672], ["C", "2i", 0.3888, 0.8377, 0.3528], ["C", "2i", 0.4813, 0.8266, 0.7227], ["C", "2i", 0.5213, 0.8409, 0.9283], ["C", "2i", 0.4484, 0.3525, 0.7647], ["C", "2i", 0.5261, 0.5671, 0.1554], ["O", "2i", 0.1988, 0.9191, 0.3865], ["O", "2i", 0.394, 0.1775, 0.6158], ["N", "2i", 0.0464, 0.2809, 0.3884], ["H", "2i", 0.023, 0.1538, 0.7536], ["H", "2i", -0.0442, 0.3911, 0.2523], ["H", "2i", 0.0192, 0.3656, 0.5755], ["H", "2i", 0.0601, 0.2854, 0.903], ["H", "2i", 0.1158, 0.9446, 0.7439], ["H", "2i", 0.1534, 0.9627, 0.9276], ["H", "2i", 0.2499, 0.5047, 0.4373], ["H", "2i", 0.2755, 0.5615, 0.6141], ["H", "2i", 0.2898, 0.714, 0.5254], ["H", "2i", 0.2868, 0.5325, 0.0409], ["H", "2i", 0.2765, 0.3674, 0.7262], ["H", "2i", 0.3223, 0.5147, 0.8678], ["H", "2i", 0.4644, 0.8187, 0.6429], ["H", "2i", 0.5399, 0.8433, 0.0085], ["F", "2i", 0.0819, 0.2984, 0.0856]], "relaxed_in": "r²SCAN+rVV10", "starting_structure": "a measured one from the Crystallography Open Database"}, "ground_state": {"method": "r²SCAN+rVV10", "program": "dft", "energy_above_hull_meV_per_atom": 235, "magnetic_order": "none"}, "notes_on_the_results": {"notes": ["Every transition is moved up by 1.22 eV, which makes the least direct gap 3.70 eV, as in HSE06. The band gap in HSE06 is 3.63 eV, and without phonons nothing is absorbed between the two.", "The transition across r²SCAN+rVV10's least direct gap, at the zone-boundary point k = (0, 0, 0.5), is forbidden or nearly so: its Kane energy 2|p|²/m is under 0.01 eV. The first transition at that point whose mean Kane energy is 1 eV or more lies 2.20 eV higher.", "Direct absorption that is under 1 per μm, but can still matter in a thick piece, begins at the least direct gap of 3.70 eV.", "Some polarisation reaches 1 per μm at 3.89 eV, and at 4.58 eV all of them do, a spread of 0.70 eV. The first polarisation lies at 37° from a and the last at 31° from b, 74° apart. In between, the strongest absorption falls back to 0.16 per μm, at 3.98 eV.", "Up to 11 eV, the mean ε₂, smoothed by 0.1 eV, has peaks of 3.3 at 5.1 eV, 3.4 at 5.6 eV, 4.1 at 6.5 eV and 1.4 at 8.0 eV.", "The remaining notes are on the crystal's structure and ground state.", "Its volume ends 9% smaller and its cell's b ends 9% shorter than in the measured structure from which it began. The calculation leaves out thermal and zero-point expansion."]}, "run_times": {"this_property": ["HSE06 single point with band energies (70 atoms, 18 k-points, bands at 6 k-points): 49 s on 32 vCPUs (AMD EPYC).", "r²SCAN+rVV10 single point with independent-particle optics (70 atoms, 30 k-points, 285 bands, k·p interpolation between the k-points): 63 s on 16 vCPUs (AMD EPYC).", "r²SCAN+rVV10 single point with independent-particle optics (70 atoms, 30 k-points, 1 k-point for the optics, 90 empty bands): 43 s on 16 vCPUs (AMD EPYC).", "Together these used 54 vCPU-minutes."]}}